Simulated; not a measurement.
{"formula": "Tl2U3S8", "space_group": "C2/m", "property": "plasma frequency and Fermi velocity", "method": {"name": "r²SCAN+rVV10", "program": "The DFT code and BoltzTraP2 26.3.1", "known_error": "In our tests on 28 metals, its plasma frequencies missed the measured ones by 13% in the median and were mostly too high, most of all in the magnets Fe and FeSn, at 1.7 and 2.6 times the measured."}, "notes": ["BoltzTraP2 interpolated the bands from 9434 irreducible k-points. The sums over the Fermi surface are at 300 K, without spin–orbit coupling. The plasma frequency is Drude's, unscreened. All electrons are taken to have one mean free path λ, which isn't calculated. Correlations that make electrons heavier are left out.", "In reality an actinide's 5f bands are much changed by spin–orbit coupling and by correlation, which are left out, so these figures are only a rough guide wherever those bands reach the Fermi level.", "These are the figures of the magnetic order that is given, and can change much with that order.", "The remaining notes are on the crystal's structure and ground state.", "A partly filled 5f shell has several states in r²SCAN, and a calculation can end in one that is up to 0.1 eV per atom above the lowest, with another gap and another ranking of the magnetic orders.", "The ground state's moments on uranium are the spins alone, without the orbital moments that spin–orbit coupling brings. The real moments on uranium, and their order, may be quite different, or they may vanish.", "r²SCAN puts the filled 5f levels of uranium too high and the empty ones too low, which can close a gap, and then makes its magnetic order unreliable.", "r²SCAN+rVV10 can give a metal moments that are too large, or that the real one lacks, and can choose the wrong order."], "caution": "Some of these results are doubtful; see the notes after them.", "values": {"plasma_frequency_eV": 0.32, "rms_fermi_velocity_1e5_m_per_s": 1.46, "resistivity_times_mean_free_path_1e-16_ohm_m2": 774, "lowest_plasma_frequency_eV": 0.05, "highest_plasma_frequency_eV": 0.54, "resistivity_times_mean_free_path_along_best_axis_1e-16_ohm_m2": 277, "resistivity_times_mean_free_path_along_worst_axis_1e-16_ohm_m2": null, "spin_polarisation_of_current_percent": 100}, "structure": {"cell": {"a": 14.722, "b": 8.079, "c": 6.908, "beta": 109.14}, "sites": [["Tl", "4i", 0.2728, 0, 0.8424], ["U", "2a", 0, 0, 0], ["U", "4h", 0, 0.2591, 0.5], ["S", "4i", 0.0994, 0, 0.4013], ["S", "4i", 0.3907, 0, 0.5383], ["S", "8j", 0.1004, 0.2243, 0.8934]], "relaxed_in": "r²SCAN+rVV10", "starting_structure": "a calculated one from the Open Quantum Materials Database"}, "ground_state": {"method": "r²SCAN+rVV10", "program": "dft", "energy_above_hull_meV_per_atom": 69, "magnetic_order": "ferrimagnetic", "kind_of_order_is_decided_in_this_method": false}, "notes_on_the_results": {"notes": ["The plasma frequency is 0.54 eV along b, 0.10 at 6° from c and 0.05 at 6° from the normal to the bc plane, with a root mean square of 0.32.", "The resistivity times λ is 277 × 10⁻¹⁶ Ω m² along b, 4300 at 2° from c and 24000 at 2° from the normal to the bc plane, with a harmonic mean of 774. A product of over 999 isn't given as a value, since it is only rough, and the k-mesh's noise can make it far too low.", "The mean plasma frequency is 0.32 eV for the majority spin and 0.00 eV for the minority spin, which add in squares. In these sums the two spins have 0.05 and 0.00 states per eV and atom. With one relaxation time, the current's spin polarisation is 100%, in favour of the majority spin.", "A plasma frequency under 0.2 eV may be mostly the k-mesh's noise.", "In this method it has few carriers, whose number rests on a slight overlap of the bands, so these figures are only rough.", "The remaining notes are on the crystal's structure and ground state.", "The magnetic order is undecided, since the lowest states are too close to rank with confidence.", "The ground state's bands, in r²SCAN+rVV10, touch or overlap only slightly, and that functional can close a real gap.", "Spin–orbit coupling takes the ground state's density of states at the Fermi level from 0.09 to 0.14 per eV per atom."]}, "run_times": {"this_property": ["r²SCAN+rVV10 single point with band energies, 30 runs (13 atoms, 216 k-points, spin-polarised): from 26 s (bands at 66 k-points) to 2.9 min (bands at 595 k-points) on 16 vCPUs, summing to 34 min.", "BoltzTraP2, band interpolation and Boltzmann transport, 4 runs (13 atoms, 4 bands): from 2 s (66 irreducible k-points) to 5 s (1,098 irreducible k-points) on 4 vCPUs (Intel Xeon), summing to 13 s.", "BoltzTraP2, band interpolation and Boltzmann transport, 2 runs (13 atoms, 4 bands): 25 s (3,573 irreducible k-points) and 5.3 min (9,434 irreducible k-points) on 32 vCPUs (AMD EPYC).", "Together these used 12 vCPU-hours."]}}